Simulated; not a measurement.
{"formula": "LaTaO4", "space_group": "P2_1/c", "property": "point defect", "of": {"defect": "Co on Ta's site"}, "method": {"name": "r²SCAN supercell at one k-point, searched from several starting structures in PBEsol, relaxed in VASP, given its energies by single points in our DFT code, corrected for its size, and set against HSE06's band edges", "program": "VASP 6.6.1 for the supercells' structures, with our DFT code for their energies, our DFT code for the band edges and the permittivity, our DFT code for the search for higher spins, and pydefect 0.10.1 for the correction", "known_error": "Twenty-nine levels of Ti to Cu, nearly all in tetrahedral semiconductors, were 0.2 eV from measured ones on average, but both in gaps of over 3.5 eV were 0.8 too high; formation energies were 0.5 eV off for Schottky and Frenkel pairs, nearly all in halides, and a like calculation of neutral oxygen vacancies was 0.8 eV off. All those tests but the oxygen vacancies' had VASP's energies for the supercells, and not our DFT code's. For those energies the cells weren't relaxed again in our DFT code, which would usually change the energies only slightly. A capture's relaxation and emission peak are more sensitive to that."}, "notes": ["Charges from +4 to −4 were calculated, in a supercell of 48 atoms whose images lie 9.5 Å apart. There, at one mean-value k-point, away from Γ, VASP relaxed 48 defect structures with PBEsol, and then, with r²SCAN, the best at each charge that the defect held. A relaxation stops, often at its first step in the second functional, once it is predicted to gain under 4 meV more in the first or 8 meV in the second, and that gain is counted. One that runs out of steps may have up to 50 meV left. The size correction (after Kumagai and Oba) uses a static permittivity of 28 to 120 by axis.", "The remaining notes are on the crystal's structure and ground state.", "In a wide-gap oxide of Ti, V, Nb, Ta, Mo or W, the gap in r²SCAN is typically 0 to 15% below the measured edge of absorption, by our tests."], "caution": "Some of these results are doubtful; see the notes after them.", "structure": {"cell": {"a": 7.67, "b": 5.576, "c": 7.822, "beta": 101.4}, "sites": [["La", "4e", 0.1552, 0.2275, 0.4027], ["Ta", "4e", 0.3329, 0.7344, 0.197], ["O", "4e", 0.1183, 0.5171, 0.1686], ["O", "4e", 0.1649, -0.01, 0.1368], ["O", "4e", 0.332, 0.6662, 0.9479], ["O", "4e", 0.4474, 0.083, 0.7894]], "relaxed_in": "r²SCAN", "starting_structure": "a measured one from the Crystallography Open Database"}, "values": {"host_band_gap_eV": 5.03, "stable_charges": null, "transition_levels": [{"charges": "+4/+3", "above_valence_band_eV": null, "below_conduction_band_eV": null}, {"charges": "+3/0", "above_valence_band_eV": null, "below_conduction_band_eV": null}, {"charges": "0/-1", "above_valence_band_eV": null, "below_conduction_band_eV": null}, {"charges": "-1/-2", "above_valence_band_eV": 2.12, "below_conduction_band_eV": 2.9}, {"charges": "-2/-3", "above_valence_band_eV": 2.89, "below_conduction_band_eV": 2.14}, {"charges": "-3/-4", "above_valence_band_eV": 4.9, "below_conduction_band_eV": 0.13}], "formation_energy_with_fermi_level_at_valence_band_top_eV": {"+4": null, "+3": null, "0": 2.79, "-1": 4.16, "-2": 6.28, "-3": 9.17, "-4": 14.07}, "formation_energy_with_fermi_level_in_mid_gap_eV": 1.25, "growth_for_these_energies": {"favours_the_defect": "most", "chemical_potentials_from_elements_at_0_K_eV": {"Co": -1.72, "Ta": -8.89}, "in_equilibrium_with": ["O₂ gas at 1000 K and 1 bar", "solid La₃TaO₇ from the Materials Project", "solid Co₃O₄ from the Materials Project"]}, "unpaired_electrons": {"+4": null, "+3": 3, "0": null, "-1": null, "-2": null, "-3": 3, "-4": 2}, "capture_of_a_carrier": {"charge_before": -3, "captures": "hole", "zero_phonon_line_eV": 2.89, "relaxation_energy_eV": 0.87, "mean_phonon_energy_meV": 67, "huang_rhys_factor": 13.1, "classical_barrier_to_nonradiative_capture_eV": 1.17, "emission_peak_if_radiative_eV": 2.02, "emission_width_at_300_K_eV": 0.61}}, "ground_state": {"method": "r²SCAN", "program": "our DFT code", "energy_above_hull_meV_per_atom": 0, "magnetic_order": "none"}, "notes_on_the_results": {"notes": ["Aligned by the mean electrostatic potential, HSE06's valence-band top lies 0.71 eV below r²SCAN's, and its conduction-band bottom 0.35 eV above r²SCAN's, whose gap is 3.97 eV with the supercell's settings. These values leave out spin–orbit coupling, which narrows the ground state's gap by 0.05 eV. Unless it is said below, a deep level stays put while those edges move, so its depth changes by that edge's shift.", "The formation energies and levels are from single points in our DFT code with r²SCAN, at the same k-point, on the structures that VASP relaxed: the perfect cell's and the defect's at charges of +4, +3, +2, +1, 0, −1, −2, −3 and −4. The elements' energies are our DFT code's too, as the chemical potentials are. The structures, the spins, the orbitals that decide which states count and the relaxation that follows a capture are VASP's. So are r²SCAN's own gap and band edges above, and the energy by which the perfect crystal traps a carrier, which therefore compares only roughly with the energies here.", "At a charge of −2, with four unpaired electrons and 78% of the atoms' spin on one Co, it has 6 O at 1.82 to 2.14 Å, where Ta had 6 O at 1.92 to 2.04 Å. At a charge of −3, with three unpaired electrons and 90% of the atoms' spin on one Co, it has 6 O at 2.02 to 2.17 Å, where Ta had 6 O at 1.92 to 2.04 Å. At a charge of −1, with one unpaired electron and 78% of the atoms' spin on one Co, it has 6 O at 1.80 to 1.99 Å, where Ta had 6 O at 1.92 to 2.04 Å. At a charge of 0, with two unpaired electrons and 70% of the atoms' spin on one Co, it has 6 O at 1.75 to 1.99 Å, where Ta had 6 O at 1.92 to 2.04 Å. At a charge of −4, with two unpaired electrons and 85% of the atoms' spin on one Co, it has 6 O at 2.07 to 2.22 Å, where Ta had 6 O at 1.92 to 2.04 Å.", "Where a closed shell's last filled and first empty orbitals lay close in energy and were at least partly localised, our DFT code relaxed it in r²SCAN both without spin and as a triplet. For the charge of +4, where they lay 0.30 eV apart, the triplet was then relaxed in VASP too, and there it lies 0.77 eV lower than the closed shell, and so takes its place. The same test on that triplet gave a quintet, which was then relaxed in VASP too, and there it lies 0.06 eV lower than the triplet, and so takes its place. So the spin at +4 is unsure in r²SCAN. No state with opposed spins and no net moment was sought.", "At a charge of −3 the defect can capture a hole from the valence-band top, which frees 2.89 eV. The atoms then move, by 2.3 amu^½ Å in mass-weighted distance, and give 0.87 eV to phonons, so the emission peaks at 2.02 eV. Of that relaxation, 0.39 eV is the correction for the cell's size, mostly for the ions' polarisation beyond it. The motion and its forces are only those within the cell. By the forces that set off that motion, the phonons' mean energy is 67 meV, and so the Huang–Rhys factor is 13. That makes the band 0.57 eV wide at half its height in the cold, and 0.61 eV at 300 K. The two states' parabolas cross 1.2 eV up, which is the classical barrier to capture without light. Any error in HSE06's gap passes into these energies. Stiff modes rule the phonons' mean energy, so the Huang–Rhys factor is a lower bound. This isn't the light of a transition within Co's own d or f shells, which wasn't calculated. The hole is taken from its band's edge, though by this method it first traps itself in this crystal, by 0.70 eV, which would lower the zero-phonon line by as much. In our tests in GaN, this method's emission peaks were 0.15 to 0.9 eV too low.", "Where Co has a partly filled d or f shell, its levels are less sure, since r²SCAN misplaces such a shell. The spin isn't settled, since with four unpaired electrons the charge of 0 lies only about 0.12 eV higher than with two; and with three unpaired electrons the charge of −1 lies only about 0.13 eV higher than with one; and with no unpaired electrons the charge of −2 lies only about 0.07 eV higher than with four. That near the conduction-band bottom, and at so high a charge, (−3/−4) may not lie in the gap at all, given the error of the correction for the cell's size.", "This method gives each carrier all of its band edge's move from r²SCAN to HSE06, or none of it, though a carrier may really take a part. Carriers that several atoms near the defect share are given none, which may leave the calculated state too low at a charge of +4, +3, +2, +1 and 0. So the energy at a charge of +4, +3, +2 or +1 turns on that, and isn't settled. That leaves the list of stable charges and the levels (+4/+3), (+3/0) and (0/−1) unsettled.", "Where this defect's charge is +4, an atom has left its site, or a carrier lies some way off, so the defect has no clear centre. The size correction's point charge is then put at whichever of several places, among the defect's parts, makes the correction largest. One point charge describes so extended a defect only roughly, so that energy and its levels are less sure.", "These numbers aren't settled, and are only for information. The charges that came out stable are +4, +3, 0, −1, −2, −3 and −4. Counted from the valence-band top, the runs put the level (+4/+3) at 0.73 eV, the level (+3/0) at 1.23 eV and the level (0/−1) at 1.37 eV.", "O₂ is taken as no richer than at 1000 K and 1 bar, and all else is at 0 K. With the Fermi level less than 1.97 eV below the conduction-band bottom its energy is below zero, so it would form until it had pushed the Fermi level back.", "The level (−3/−4) lies inside r²SCAN's own conduction band, and would leave the gap if it moved with that edge to HSE06's. By this method, the last hole at a charge of +4 is bound hardly more deeply, if at all, than one that traps itself in the perfect crystal, which gains 0.70 eV with its self-interaction avoided. So it may belong or pass to the host, and that charge may not be stable. Its structure at a charge of +4 and +3 isn't described here, and may differ by bonds that are broken or made. No charge more positive than +4 was calculated, though it may reach one, so a level may be missing, and the formation energy too high. Only the nearest neighbours are listed, so longer bonds may be left out. In such a compound of Ta, HSE06's gap may be too wide as well as too narrow, and the levels' depths err with it. The edges' error also passes into the formation energies of charged states, and of those with a shallow or localised carrier.", "At one or more charges, the potentials at the distant atoms, on which the correction for the supercell's size is aligned, disagree among themselves. So that correction is unusually uncertain there, and the values that it's likeliest to spoil aren't given."]}, "run_times": {"this_property": ["Our DFT code, r²SCAN single point, 11 runs: from 9 s (24 atoms, 32 k-points) to 1.7 min (48 atoms, 1 k-point, spin-polarised, charged cell) on 4 vCPUs, summing to 12 min.", "Our DFT code, HSE06 single point with band energies (24 atoms, 18 k-points, bands at 5 k-points): 2.4 min on 16 vCPUs (AMD EPYC).", "Our DFT code, r²SCAN single point with band energies (24 atoms, 54 k-points, bands at 4 k-points): 18 s on 4 vCPUs (Intel Xeon Platinum 8488C).", "Our DFT code, r²SCAN DFPT Γ-point phonons, permittivity and Born charges with their ground state (24 atoms, 32 k-points, further k-points of its own for the field's response): 7.3 min on 4 vCPUs (Intel Xeon Platinum 8488C).", "Our DFT code, r²SCAN DFPT Γ-point phonons with their ground state (24 atoms, 120 k-points): 90 s on 16 vCPUs (AMD EPYC).", "pydefect, finite-size charge corrections, 65 runs: 2 to 3 s each on 4 vCPUs, summing to 2.4 min.", "Our DFT code, r²SCAN relaxation of a supercell's atoms, to compare its spins, 4 runs (48 atoms, 1 k-point): from 99 s (spin-polarised, 3 steps) to 5.5 min (spin-polarised, 8 steps) on 4 vCPUs (Intel Xeon), summing to 11 min.", "Its runs, timed or not, include those on the perfect crystal, and any on an element, but not those behind its hull of competing phases."]}}